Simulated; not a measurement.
{"formula": "Ni2Sc2O7", "space_group": "Fd-3m", "property": "surface energy and band edges", "of": {"face": "(1 1 1)", "terminations": ["3 O, with Ni3Sc at 0.46 Å beneath it as cut", "3 O, with O at 0.22 Å beneath it as cut"]}, "method": {"name": "r²SCAN+U (U = 2.4 eV on Ni) on a slab", "program": "dft"}, "notes": ["The cut breaks 10.3 Sc–O (2.05 to 2.29 Å) and 7.8 Ni–O (1.85 Å) bonds per nm², for the two new faces together.", "The slab's two sides differ, so its energy and stress are their means, and any pair of numbers is in the order of the terminations.", "With a U, the d or f electrons at a face may have several states, and no other was sought.", "The slab is bare and stoichiometric. A learned potential (PET-OMat) chose its cut.", "The remaining notes are on the crystal's structure and ground state.", "In a compound of low-spin Fe, Co or Ni without moments, the gap in r²SCAN+U can be too wide as well as too narrow."], "caution": "Some of these results are doubtful; see the notes after them.", "structure": {"origin_choice": 2, "cell": {"a": 9.452}, "sites": [["Ni", "16c", 0, 0, 0], ["Sc", "16d", 0.5, 0.5, 0.5], ["O", "8b", 0.375, 0.375, 0.375], ["O", "48f", 0.3351, 0.125, 0.125]], "relaxed_in": "r²SCAN+U (U = 2.4 eV on Ni)", "starting_structure": "a guess, made by putting other elements into another crystal's structure, and relaxing or resizing it with learned potentials", "slab": {"atoms": 66, "thickness_A": 16.4, "surface_cell": {"a": 6.68, "b": 6.68, "gamma": 120.0}}}, "values": {"mean_surface_energy_J_per_m2": null, "ionisation_energy_eV": null, "electron_affinity_eV": null}, "ground_state": {"method": "r²SCAN+U", "program": "dft", "energy_above_hull_meV_per_atom": 43, "magnetic_order": "none"}, "notes_on_the_results": {"notes": ["As cut, the slab has an electric field inside, from a polar cut or from charge that passes between its sides, and it wasn't relaxed. Another termination of this face needn't have one. Such a field tilts a slab's levels, and makes its energy depend on its thickness. So its figures are unreliable, and none is given as a value."], "on_the_method": {"known_error": "None applies, since it gives no value."}}, "run_times": {"this_property": ["The learned potential PET-OMat, first guess at the structure, which DFT may not use (22 atoms): 14 s on 4 vCPUs (AMD EPYC).", "The learned potential PET-OMat, screening and relaxations of candidate slabs, 5 runs: from 1.7 min (at most 128 atoms, 1 face) to 11 min (at most 200 atoms, 2 faces) on 16 vCPUs (AMD EPYC), summing to 24 min.", "r²SCAN+U single point, 6 runs: from 12 s (22 atoms, 45 k-points) to 50 s (66 atoms, 9 k-points, cell with vacuum) on 4 vCPUs (AMD EPYC), summing to 3.2 min.", "r²SCAN+U single point, 17 runs: from 17 s (66 atoms, 9 k-points, cell with vacuum) to 17 min (176 atoms, 36 k-points, cell with vacuum) on 16 vCPUs (AMD EPYC), summing to 62 min.", "r²SCAN+U relaxation in a fixed cell, 5 runs (cell with vacuum): from 54 s (66 atoms, 9 k-points, 9 steps) to 4.2 min (110 atoms, 36 k-points, 6 steps) on 16 vCPUs (AMD EPYC), summing to 9.8 min.", "r²SCAN+U single point with band energies, 2 runs (cell with vacuum): 2.9 min (132 atoms, 15 k-points, bands at 14 k-points) and 5.4 min (110 atoms, 81 k-points, bands at 16 k-points) on 16 vCPUs (AMD EPYC).", "r²SCAN+U single point with band energies, 2 runs (22 atoms, bands at 1 k-point): 6 s (3×3×3 k-mesh) and 9 s (4×4×4 k-mesh) on 4 vCPUs (AMD EPYC).", "HSE06 single point, 3 runs: from 19 s (22 atoms, 4×4×4 k-mesh) to 4.1 min (88 atoms, 6 k-points, cell with vacuum) on 16 vCPUs (AMD EPYC), summing to 7.0 min.", "Together these used 30 vCPU-hours.", "These runs were for 6 cuts of its faces together."]}}